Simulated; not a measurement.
{"formula": "CoMnO3", "space_group": "R-3", "property": "infrared spectrum", "method": {"name": "PBEsol+U (U = 3.32 eV on Co and 3.9 eV on Mn), from the harmonic vibrations at Γ and the Born charges", "program": "dft", "known_error": "In our tests of r²SCAN on 200 measured infrared and Raman lines of 41 crystals, half of the frequencies were within 1.6% and nine in ten within 7%, soft ones worst, but no intensity was compared with a measurement; none of those tests was in PBEsol+U."}, "notes": ["By symmetry, the optical modes are 5Ag + 5Eg, seen in Raman spectra alone; and 4Au + 4Eu, seen in infrared spectra alone.", "The lines are at their harmonic, transverse frequencies. Stability away from Γ wasn't calculated. Only some are described one by one, mostly the strongest. Intensities are areas, averaged over directions and for a mole of the formula as it's written. A relative one has the largest as 100, and is null where symmetry forbids the line. Brackets give the direction of the field that is absorbed. Only the main shares of the kinetic energy are given. A line with no motion named may still stretch bonds.", "The remaining notes are on the crystal's structure and ground state.", "In our tests on oxides, the gap in r²SCAN with a U missed measured ones by 0.5 eV on average, and was about as often too wide as too narrow.", "r²SCAN+U can choose the wrong magnetic order, or give one to a crystal that really has none."], "caution": "Some of these results are doubtful; see the notes after them.", "structure": {"cell": {"a": 4.942, "c": 13.745}, "sites": [["Co", "6c", 0, 0, 0.139], ["Mn", "6c", 0, 0, 0.3421], ["O", "18f", 0.0167, 0.3729, 0.9229]], "relaxed_in": "r²SCAN+U (U = 2.3 eV on Co and 1.7 eV on Mn)", "starting_structure": "a calculated one from the Materials Project"}, "values": {"infrared_active_lines": 8, "strongest_line_cm-1": 508, "its_intensity_km_per_mol": 2473, "total_intensity_km_per_mol": 4017, "highest_polar_longitudinal_frequency_cm-1": 651, "lines": [{"frequency_cm-1": 165, "symmetry": "Ag", "relative_intensity": null, "raman_active": true, "kinetic_energy": "Co 93%"}, {"frequency_cm-1": 237, "symmetry": "Au (∥ c)", "relative_intensity": 10, "raman_active": false, "kinetic_energy": "Co 57%, O 34%", "motion": "stretches Co–O"}, {"frequency_cm-1": 372, "symmetry": "Eu (⊥ c)", "relative_intensity": 4, "raman_active": false, "kinetic_energy": "O 93%"}, {"frequency_cm-1": 508, "symmetry": "Eu (⊥ c)", "relative_intensity": 100, "raman_active": false, "kinetic_energy": "O 76%, Mn 24%", "motion": "stretches Mn–O"}, {"frequency_cm-1": 546, "symmetry": "Eu (⊥ c)", "relative_intensity": 21, "raman_active": false, "kinetic_energy": "O 93%", "motion": "stretches Co–O and Mn–O"}, {"frequency_cm-1": 577, "symmetry": "Au (∥ c)", "relative_intensity": 5, "raman_active": false, "kinetic_energy": "O 97%", "motion": "stretches Mn–O"}, {"frequency_cm-1": 580, "symmetry": "Au (∥ c)", "relative_intensity": 21, "raman_active": false, "kinetic_energy": "O 66%, Mn 34%", "motion": "stretches Mn–O"}, {"frequency_cm-1": 630, "symmetry": "Ag", "relative_intensity": null, "raman_active": true, "kinetic_energy": "O 100%", "motion": "stretches Co–O and Mn–O"}], "all_absorbing_lines_cm-1": [237, 239, 372, 394, 508, 546, 577, 580], "their_relative_intensities": [10, 1, 4, 0, 100, 21, 5, 21]}, "ground_state": {"method": "r²SCAN+U", "program": "dft", "energy_above_hull_meV_per_atom": 0, "magnetic_order": "ferrimagnetic"}, "notes_on_the_results": {"notes": ["Perturbation theory here doesn't take r²SCAN+U with spin, so the crystal was relaxed again in PBEsol+U, with a U of 3.32 eV on Co and 3.9 eV on Mn. These results are for that crystal, and the structure that is given is the one from which it began. The new cell is 0.8% smaller, and its gap on the k-mesh is 1.09 eV.", "The Born charges, as means over directions and each element's atoms, are 2.21 for Co, 4.12 for Mn and −2.11 for O."]}, "run_times": {"this_property": ["PBEsol+U single point, 5 runs (10 atoms, spin-polarised): from 5 s (4×4×4 k-mesh, light settings) to 28 s (432 k-points) on 4 vCPUs (Intel Xeon), summing to 60 s.", "PBEsol+U search for the lowest filling of the orbitals, 2 runs (10 atoms, 3×3×3 k-mesh, spin-polarised, light settings): 2 to 32 s each on 4 vCPUs (Intel Xeon).", "PBEsol+U relaxation (10 atoms, 100 k-points, spin-polarised, 6 steps): 76 s on 4 vCPUs (Intel Xeon).", "PBEsol+U single point with band energies (10 atoms, 432 k-points, bands at 142 k-points, spin-polarised): 9 s on 16 vCPUs (AMD EPYC).", "PBEsol+U single point with band energies, 2 runs (10 atoms, 432 k-points, spin-polarised): 25 s (bands at 57 k-points) and 48 s (bands at 38 k-points) on 4 vCPUs (Intel Xeon).", "PBEsol+U DFPT Γ-point phonons, permittivity and Born charges with their ground state (10 atoms, 245 k-points, 384-point k-mesh for the field's response in a reduced basis, spin-polarised): 6.9 min on 16 vCPUs (Intel Xeon).", "Together these used 2.1 vCPU-hours."]}}